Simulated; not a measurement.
{"formula": "Zn3In2S6", "space_group": "P3m1", "property": "formation and cohesive energy", "units": {"formation energy": "eV per atom", "cohesive energy": "eV per atom"}, "notes": ["These energies are for 0 K, without zero-point motion, and without spin–orbit coupling unless their method names it.", "The starting structure is a calculated one from the Materials Project, with 11 atoms in the primitive cell.", "A method without structure_from relaxed the crystal itself. Its time sums all of its runs on this crystal, with any search of magnetic orders. A method with structure_from starts from that ground state, whose runs its time leaves out, and so does one with relaxed_again_from, which then relaxes the crystal by its own method. Runs on elements and free atoms, which many crystals share, are mostly left out too. Machines differ, so like runs' times can differ severalfold. K-points are counted before symmetry."], "calculated": {"the local density approximation": [{"method": "LDA", "program": "our DFT code", "notes": ["Its PAW files were made for PBE, and in tests two programs' LDA formation energies typically differed by 0.01 eV per atom, and by 0.02 in oxides."], "values": {"formation energy": -0.67}, "vCPU_hours": 0.21, "longest_run": "Our DFT code, LDA relaxation (11 atoms, 225 k-points, 7 steps): 31 s on 4 vCPUs (Intel Xeon)"}], "GGAs": [{"method": "BLYP", "program": "our DFT code", "values": {"formation energy": -0.67}, "vCPU_hours": 0.66, "longest_run": "Our DFT code, BLYP single point with band energies (11 atoms, 200 k-points, bands at 339 k-points): 59 s on 16 vCPUs (Intel Xeon)"}, {"method": "PBE", "program": "VASP 6.6.1", "values": {"formation energy": -0.635}}, {"method": "PBE", "program": "our DFT code", "values": {"formation energy": -0.64}, "vCPU_hours": 0.3, "longest_run": "Our DFT code, PBE relaxation (11 atoms, 200 k-points, 7 steps): 40 s on 4 vCPUs (Intel Xeon)"}, {"method": "PBEsol", "program": "our DFT code", "values": {"formation energy": -0.651}, "vCPU_hours": 0.21, "longest_run": "Our DFT code, PBEsol relaxation (11 atoms, 200 k-points, 7 steps): 36 s on 4 vCPUs (Intel Xeon)"}, {"method": "PBEsol", "program": "VASP 6.6.1", "values": {"formation energy": -0.648}}, {"method": "revPBE", "program": "our DFT code", "values": {"formation energy": -0.595}, "vCPU_hours": 0.36, "longest_run": "Our DFT code, revPBE relaxation (11 atoms, 200 k-points, 10 steps): 51 s on 4 vCPUs (Intel Xeon)"}, {"method": "RPBE", "program": "our DFT code", "values": {"formation energy": -0.594}, "vCPU_hours": 0.38, "longest_run": "Our DFT code, RPBE relaxation (11 atoms, 200 k-points, 9 steps): 46 s on 4 vCPUs (Intel Xeon)"}], "GGAs with dispersion forces": [{"method": "BEEF-vdW", "program": "VASP 6.6.1", "values": {"formation energy": -0.654}}, {"method": "optB86b-vdW", "program": "VASP 6.6.1", "values": {"formation energy": -0.675}}, {"method": "optB88-vdW", "program": "VASP 6.6.1", "values": {"formation energy": -0.705}}, {"method": "PBE+D3", "program": "our DFT code", "values": {"formation energy": -0.659}, "vCPU_hours": 0.22, "longest_run": "Our DFT code, PBE+D3 relaxation (11 atoms, 200 k-points, 7 steps): 43 s on 4 vCPUs (Intel Xeon)"}, {"method": "rev-vdW-DF2", "program": "VASP 6.6.1", "values": {"formation energy": -0.678}}, {"method": "revPBE+D3", "program": "our DFT code", "values": {"formation energy": -0.655}, "vCPU_hours": 0.22, "longest_run": "Our DFT code, revPBE+D3 relaxation (11 atoms, 200 k-points, 7 steps): 35 s on 4 vCPUs (Intel Xeon)"}, {"method": "rVV10", "program": "VASP 6.6.1", "values": {"formation energy": -0.677}}, {"method": "vdW-DF-cx", "program": "VASP 6.6.1", "values": {"formation energy": -0.66}}, {"method": "vdW-DF2", "program": "VASP 6.6.1", "values": {"formation energy": -0.714}}, {"method": "vdW-DF3-opt2", "program": "VASP 6.6.1", "values": {"formation energy": -0.679}}], "meta-GGAs": [{"method": "LAK", "program": "VASP 6.6.1", "values": {"formation energy": -0.903}}, {"method": "MS2", "program": "VASP 6.6.1", "values": {"formation energy": -0.636}}, {"method": "revTPSS", "program": "VASP 6.6.1", "notes": ["In our tests this functional took one or more elements, which it isn't run on, to energies that seem too low by over 0.1 eV per atom. A compound could do the same."], "values": {"formation energy": -0.593}}, {"method": "r²SCAN", "program": "our DFT code", "values": {"formation energy": -0.81, "cohesive energy": 3.26}, "vCPU_hours": 0.33, "longest_run": "Our DFT code, r²SCAN relaxation (11 atoms, 98 k-points, 7 steps): 28 s on 4 vCPUs (Intel Xeon)"}, {"method": "r²SCAN", "program": "VASP 6.6.1", "values": {"formation energy": -0.813, "cohesive energy": 3.24}}, {"method": "r²SCAN", "program": "ABINIT 10.8.3", "values": {"formation energy": -0.814}}, {"method": "r²SCAN+D3", "program": "our DFT code", "values": {"formation energy": -0.812}, "vCPU_hours": 0.3, "longest_run": "Our DFT code, r²SCAN+D3 relaxation (11 atoms, 98 k-points, 7 steps): 29 s on 4 vCPUs (Intel Xeon)"}, {"method": "r²SCAN+D4", "program": "our DFT code", "values": {"formation energy": -0.821}, "vCPU_hours": 0.25, "longest_run": "Our DFT code, r²SCAN+D4 relaxation (11 atoms, 98 k-points, 7 steps): 28 s on 4 vCPUs (Intel Xeon)"}, {"method": "r²SCAN+rVV10", "program": "our DFT code", "values": {"formation energy": -0.809, "cohesive energy": 3.43}, "vCPU_hours": 0.34, "longest_run": "Our DFT code, r²SCAN+rVV10 relaxation (11 atoms, 144 k-points, 8 steps): 22 s on 16 vCPUs (Intel Xeon)"}, {"method": "SCAN", "program": "VASP 6.6.1", "values": {"formation energy": -0.78}}], "hybrid functionals": [{"method": "B3LYP", "program": "our DFT code", "values": {"formation energy": -0.794}, "vCPU_hours": 1.6, "longest_run": "Our DFT code, B3LYP relaxation (11 atoms, 72 k-points, 9 steps): 1.9 min on 16 vCPUs (AMD EPYC)"}, {"method": "HSE06", "program": "our DFT code", "values": {"formation energy": -0.766}, "vCPU_hours": 0.84, "longest_run": "Our DFT code, HSE06 single point (11 atoms, 98 k-points): 68 s on 16 vCPUs (Intel Xeon)"}, {"method": "HSE06", "program": "VASP 6.6.1", "values": {"formation energy": -0.758}}, {"method": "HSE06+D3", "program": "our DFT code", "values": {"formation energy": -0.781}, "vCPU_hours": 0.96, "longest_run": "Our DFT code, HSE06+D3 relaxation (11 atoms, 36 k-points, 7 steps): 1.8 min on 16 vCPUs (Intel Xeon)"}, {"method": "HSEsol", "program": "our DFT code", "values": {"formation energy": -0.778}, "vCPU_hours": 1.7, "longest_run": "Our DFT code, HSEsol relaxation (11 atoms, 36 k-points, 10 steps): 3.6 min on 16 vCPUs (AMD EPYC)"}, {"method": "PBE0", "program": "our DFT code", "values": {"formation energy": -0.779}, "vCPU_hours": 0.68, "longest_run": "Our DFT code, PBE0 relaxation (11 atoms, 36 k-points, 7 steps): 44 s on 16 vCPUs (AMD EPYC)"}, {"method": "r²SCAN0", "program": "our DFT code", "values": {"formation energy": -0.893}, "vCPU_hours": 0.89, "longest_run": "Our DFT code, r²SCAN0 relaxation (11 atoms, 36 k-points, 8 steps): 78 s on 16 vCPUs (AMD EPYC)"}, {"method": "r²SCANh", "program": "our DFT code", "values": {"formation energy": -0.844}, "vCPU_hours": 0.74, "longest_run": "Our DFT code, r²SCANh single point with band energies (11 atoms, 98 k-points, bands at 4 k-points): 33 s on 16 vCPUs (AMD EPYC)"}]}, "without_a_value": [{"methods": ["AM05 in VASP"], "why": "It ran, and gave no value of this that we count. Its report says: Elemental S couldn't be calculated in AM05, so there is no formation energy."}, {"methods": ["r²SCAN-L in VASP"], "why": "Our set-up doesn't run it."}, {"methods": ["OFR2 in VASP"], "why": "Our set-up doesn't run it."}], "notes_on_the_results": {"notes_on_several_methods": [{"methods": ["PBE+D3", "revPBE+D3", "rVV10", "r²SCAN+D3", "r²SCAN+D4", "HSE06+D3"], "note": "Its formation energy is from hcp Zn (space group P6_3/mmc), fcc In (space group Fm-3m, not its usual form) and orthorhombic S₈ (space group Fddd)."}]}}